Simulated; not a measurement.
{"formula": "LaInBr", "space_group": "R-3m", "property": "electric field gradients and quadrupole couplings", "method": {"name": "r²SCAN+rVV10", "program": "dft", "known_error": "In our tests on 74 crystals, 83 quadrupole couplings of various elements lay typically 10% from the measured ones, and within 25% four times in five, though small ones can be far off."}, "notes": ["The gradients are for atoms at rest. Vzz is the tensor's principal value of largest size. A coupling is the size of eQVzz/h, for the isotope's tabulated quadrupole moment Q (Stone, IAEA, INDC(NDS)-0833, 2021).", "Spin–orbit coupling is left out, which can move the gradients at and beside In. In our tests it moved some heavy elements' by next to nothing, and Bi's in Bi₂Se₃ by over half."], "caution": "The crystal's structure or ground state is in some doubt; see the notes after the results.", "structure": {"cell": {"a": 4.613, "c": 31.374}, "sites": [["La", "6c", 0, 0, 0.0726], ["In", "6c", 0, 0, 0.3478], ["Br", "6c", 0, 0, 0.209]], "relaxed_in": "r²SCAN+rVV10", "starting_structure": "a calculated one from the Alexandria database"}, "values": {"sites": {"La": {"Vzz_1e21_V_per_m2": 5.46, "asymmetry": 0.0, "isotope": "139La", "quadrupole_coupling_size_MHz": 27.2, "highest_NQR_line_MHz": 5.83}, "In": {"Vzz_1e21_V_per_m2": -2.87, "asymmetry": 0.0, "isotope": "115In", "quadrupole_coupling_size_MHz": 53.5, "highest_NQR_line_MHz": 8.92}, "Br": {"Vzz_1e21_V_per_m2": -3.75, "asymmetry": 0.0, "Vzz_axis": "along c", "isotope": "79Br", "quadrupole_coupling_size_MHz": 28.0, "highest_NQR_line_MHz": 14.0}}}, "ground_state": {"method": "r²SCAN+rVV10", "program": "dft", "energy_above_hull_meV_per_atom": 51, "magnetic_order": "none"}, "notes_on_the_results": {"notes": ["By Löwdin's projections, Br's p orbital along the axis of Vzz holds 1.81 electrons, and the two across it 1.78 each on average. These counts move charge from anions to cations, so they compare only between sites with like neighbours, and to about 0.03 electron. In our tests an imbalance of under 0.2 electron followed the gradient poorly.", "The remaining notes are on the crystal's structure and ground state.", "In r²SCAN+rVV10, a gap as narrow as this crystal's is often half the real one, or less."]}, "run_times": {"this_property": ["r²SCAN+rVV10 single point with electric field gradients (6 atoms, 256 k-points): 8 s on 4 vCPUs (AMD EPYC).", "r²SCAN+rVV10 single point (6 atoms, 256 k-points): 11 s on 4 vCPUs (AMD EPYC).", "Together these used 76 vCPU-seconds."]}}